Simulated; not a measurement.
{"formula": "KSe3", "space_group": "C2", "property": "Raman spectrum", "method": {"name": "harmonic modes at Γ, from force constants by displacements in r²SCAN+rVV10, and Born charges and Raman tensors by perturbation theory in r²SCAN, with Placzek's formula for a powder's areas at 532 nm and 300 K, off resonance", "program": "The DFT code, with our own scripts for the modes, their symmetries and their areas", "known_error": "In our tests on 40 insulators, half of 110 measured Raman lines were met within 1.4%, and nine in ten within 7%."}, "notes": ["Strongest means of largest area. Widths aren't calculated, and a narrow line may stand taller.", "Only a few kinds of bond are examined in naming a mode's motion, so it may also stretch others.", "Polar modes are given at their transverse frequencies, with only the Raman area that is scattered within about 15 cm⁻¹ of those. Their longitudinal and oblique waves scatter at other frequencies, and are left out of the lines, the total and the shares.", "Stability away from Γ wasn't calculated."], "caution": "Some of these results are doubtful; see the notes after them.", "structure": {"cell": {"a": 11.207, "b": 5.376, "c": 8.107, "beta": 95.52}, "sites": [["K", "4c", 0.0728, 0, 0.2547], ["Se", "4c", 0.1349, 0.5089, 0.7045], ["Se", "4c", 0.1113, 0.4958, -0.0078], ["Se", "4c", 0.1966, 0.91, 0.6355]], "relaxed_in": "r²SCAN+rVV10", "starting_structure": "a calculated one from the Materials Project"}, "values": {"lines_allowed_by_symmetry": 21, "strongest_line_cm-1": null, "strongest_line_percent_of_area": null, "strongest_line_efficiency_1e-9_per_cm_per_sr": null, "total_efficiency_1e-9_per_cm_per_sr": null, "lines": [{"frequency_cm-1": 17, "symmetry": "B", "area_percent_of_strongest": null, "kinetic_energy_and_motion": "Se 92%; bends Se₆ groups"}, {"frequency_cm-1": 24, "symmetry": "A", "area_percent_of_strongest": null, "kinetic_energy_and_motion": "Se 83%, K 17%; bends Se₆ groups"}, {"frequency_cm-1": 40, "symmetry": "B", "area_percent_of_strongest": null, "kinetic_energy_and_motion": "Se 100%; turns Se₆ groups"}, {"frequency_cm-1": 52, "symmetry": "A", "area_percent_of_strongest": null, "kinetic_energy_and_motion": "Se 88%; turns Se₆ groups"}, {"frequency_cm-1": 53, "symmetry": "B", "area_percent_of_strongest": null, "kinetic_energy_and_motion": "K 55%, Se 45%"}, {"frequency_cm-1": 58, "symmetry": "A", "area_percent_of_strongest": null, "kinetic_energy_and_motion": "Se 84%, K 16%; bends Se₆ groups"}, {"frequency_cm-1": 73, "symmetry": "B", "area_percent_of_strongest": null, "kinetic_energy_and_motion": "Se 58%, K 42%"}, {"frequency_cm-1": 87, "symmetry": "A", "area_percent_of_strongest": null, "kinetic_energy_and_motion": "K 63%, Se 37%"}, {"frequency_cm-1": 94, "symmetry": "A", "area_percent_of_strongest": null, "kinetic_energy_and_motion": "Se 67%, K 33%; bends Se₆ groups"}, {"frequency_cm-1": 102, "symmetry": "B", "area_percent_of_strongest": null, "kinetic_energy_and_motion": "Se 84%, K 16%"}, {"frequency_cm-1": 107, "symmetry": "B", "area_percent_of_strongest": null, "kinetic_energy_and_motion": "K 56%, Se 44%"}, {"frequency_cm-1": 112, "symmetry": "A", "area_percent_of_strongest": null, "kinetic_energy_and_motion": "Se 93%; bends Se₆ groups"}, {"frequency_cm-1": 120, "symmetry": "B", "area_percent_of_strongest": null, "kinetic_energy_and_motion": "Se 85%, K 15%; bends Se₆ groups"}, {"frequency_cm-1": 128, "symmetry": "A", "area_percent_of_strongest": null, "kinetic_energy_and_motion": "K 59%, Se 41%"}, {"frequency_cm-1": 149, "symmetry": "A", "area_percent_of_strongest": null, "kinetic_energy_and_motion": "K 79%, Se 21%"}, {"frequency_cm-1": 149, "symmetry": "B", "area_percent_of_strongest": null, "kinetic_energy_and_motion": "K 80%, Se 20%"}, {"frequency_cm-1": 184, "symmetry": "A", "area_percent_of_strongest": null, "kinetic_energy_and_motion": "Se 100%; stretches Se–Se antisymmetrically"}, {"frequency_cm-1": 228, "symmetry": "B", "area_percent_of_strongest": null, "kinetic_energy_and_motion": "Se 100%; stretches Se–Se"}, {"frequency_cm-1": 230, "symmetry": "A", "area_percent_of_strongest": null, "kinetic_energy_and_motion": "Se 100%; stretches Se–Se symmetrically"}, {"frequency_cm-1": 249, "symmetry": "A", "area_percent_of_strongest": null, "kinetic_energy_and_motion": "Se 100%; stretches Se–Se"}, {"frequency_cm-1": 258, "symmetry": "B", "area_percent_of_strongest": null, "kinetic_energy_and_motion": "Se 100%; stretches Se–Se"}], "optical_modes_by_where_symmetry_allows_them": {"Raman and infrared": "11A + 10B"}, "mean_electronic_permittivity": 7.5}, "ground_state": {"method": "r²SCAN+rVV10", "program": "dft", "energy_above_hull_meV_per_atom": 67, "magnetic_order": "none"}, "notes_on_the_results": {"notes": ["In r²SCAN+rVV10 the least direct gap is only 0.70 eV, just under our limit of 0.7 eV, below which a response of third order depends strongly on the gap, and may not be converged. So the lines' areas are unsettled, and nothing that rests on them counts as a value.", "Its lines under 50 cm⁻¹ aren't counted among the strongest, in the shares or in the efficiencies. They lie close to the laser's own line, and their areas go nearly as the inverse square of an unsure frequency. As calculated, and in percent of the strongest line above 50 cm⁻¹, those areas are 44 at 17, 33 at 24 and 27 at 40 cm⁻¹.", "By the unsettled areas, the line of largest area above 50 cm⁻¹, at 52 cm⁻¹ and of symmetry A, has an efficiency of 75141 × 10⁻⁹ per cm and steradian, and 36% of the area of all the transverse lines above 50 cm⁻¹. Together, they have 206454 × 10⁻⁹ per cm and steradian.", "The line at 58 cm⁻¹ is 77% as strong as the strongest, so the calculation's error could make them change places.", "A spectrum might not resolve the strongest and the line at 53.4 cm⁻¹. As one line, they would have an efficiency of 99711 × 10⁻⁹ per cm and steradian, but only vibrations that symmetry makes equal count as one line here.", "In the vibration at 52 cm⁻¹, with the largest move of an atom taken as 0.1 Å, the first-order changes of length include −0.04 to +0.07 Å for K–Se (3.26 to 3.85 Å long, and changing most at 3.82).", "For the three strongest lines above 50 cm⁻¹ by the unsettled areas, the sites with at least 15% of the kinetic energy are: Se3 (43%), Se1 (26%) and Se2 (19%) in the A line at 52 cm⁻¹; Se3 (35%), Se1 (28%), Se2 (21%) and K (16%) in the A line at 58 cm⁻¹; K (55%) and Se2 (34%) in the B line at 53 cm⁻¹. An element's sites are numbered in the structure's order.", "With a least direct gap of only 0.70 eV in r²SCAN+rVV10, the Raman strengths are rough, and in our test a gap of 1.2 eV gave ZnO the wrong strongest line. They grow fast as a gap narrows, so any error in the gap shows in them, and a laser of 2.33 eV that is near the real gap, or above it, gives other strengths, by resonance.", "The lowest frequency is too near zero to tell whether the crystal would distort, since for such a vibration a real one under 20 cm⁻¹ can't be told from an imaginary one.", "The remaining notes are on the crystal's structure and ground state.", "The crystal's relaxation moved far from the starting structure.", "Another structure of this formula, one built by analogy with a form of KS₃, in space group P2_1/c, lies 55 meV per atom below the crystal.", "At its size, the gap in r²SCAN+rVV10 is typically 20 to 40% too narrow, by our tests, and can be under half the real one."]}, "run_times": {"this_property": ["r²SCAN+rVV10 finite-difference Γ-point phonons with their ground state, 2 runs (8 atoms): 1.7 min (180 k-points) and 8.0 min (726 k-points) on 16 vCPUs (AMD EPYC).", "r²SCAN DFPT permittivity and Born charges with their ground state (8 atoms, 180 k-points, further k-points of its own for the field's response): 63 s on 16 vCPUs (AMD EPYC).", "r²SCAN DFPT Raman tensors and χ⁽²⁾ with their ground state (8 atoms, 75 k-points, 486-point k-mesh for the density and further k-points of its own for the field's response): 4.7 min on 16 vCPUs (AMD EPYC).", "Together these used 4.1 vCPU-hours."]}}